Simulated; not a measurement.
{"formula": "W2O3(PO4)2", "space_group": "Pnma", "property": "band gap", "method": {"name": "HSE06, without phonons or spin–orbit coupling, but for the values that name the coupling", "program": "dft", "known_error": "In our tests on 25 oxides of early transition metals to which it gave 2 to 4 eV, HSE06 missed the measured gap, mostly an edge of absorption, by 0.4 eV on average, and was usually too wide."}, "notes": ["HSE06's band edges were sought on its k-mesh, at points where the ground state's bands lie at or near their edges, and where its own levels pointed to a narrower gap. So a place that symmetry doesn't fix is usually taken from those bands, and is only rough.", "The change that spin–orbit coupling makes to the gap is from HSE06 made self-consistent with it.", "Coordinates of k are in the reciprocal axes of the conventional cell."], "structure": {"cell": {"a": 15.841, "b": 6.256, "c": 8.019}, "sites": [["W", "4c", 0.0606, 0.25, 0.2356], ["W", "4c", 0.1975, 0.25, 0.597], ["P", "4c", 0.2449, 0.25, 0.003], ["P", "4c", 0.4153, 0.25, 0.5915], ["O", "4c", 0.1043, 0.25, 0.6985], ["O", "4c", 0.1525, 0.25, 0.0399], ["O", "4c", 0.157, 0.25, 0.376], ["O", "4c", 0.2617, 0.25, 0.8148], ["O", "4c", 0.3278, 0.25, 0.5176], ["O", "4c", 0.4813, 0.25, 0.453], ["O", "4c", 0.4881, 0.25, 0.1097], ["O", "8d", 0.0683, 0.5556, 0.206], ["O", "8d", 0.2095, 0.556, 0.5818]], "relaxed_in": "r²SCAN", "starting_structure": "a calculated one from the Materials Project"}, "values": {"band_gap_eV": 3.98, "gap_type": "indirect", "valence_top_at": "Γ", "conduction_bottom_at": "near k = (0, 0.33, 0)", "least_direct_gap_eV": 4.11, "least_direct_gap_at": "near k = (0, 0.25, 0)", "band_gap_with_spin_orbit_eV": 3.97, "least_direct_gap_with_spin_orbit_eV": 4.1}, "ground_state": {"method": "r²SCAN", "program": "dft", "energy_above_hull_meV_per_atom": 0, "band_gap_eV": 2.9, "band_gap_with_spin_orbit_eV": 2.89, "magnetic_order": "none"}, "run_times": {"this_property": ["HSE06 single point with band energies, 2 runs (60 atoms): 35 s (6 k-points, bands at 1 k-point) and 57 s (8 k-points, bands at 6 k-points) on 32 vCPUs (AMD EPYC).", "HSE06+SOC single point with band energies (60 atoms, 6 k-points, bands at 1 k-point): 3.1 min on 32 vCPUs (AMD EPYC).", "Together these used 2.5 vCPU-hours."]}}